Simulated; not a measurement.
{"formula": "ZrPtZn3", "space_group": "P2_1/m", "property": "relaxed structure and formation energy", "method": {"name": "r²SCAN", "program": "dft", "known_error": "On alloys and other crystals with few anions or none in our tests, it missed measured formation enthalpies by 0.05 eV per atom and volumes by 1.5% on average. Its competing phases and elements may have used any of our builds. Put on one zero, their energies agreed within 0.13 meV per atom in nine of ten, but about one magnetic run in fifty ended in another state."}, "notes": ["A learned potential took the relaxation's first steps, and DFT finished it. No distortion of lower symmetry was looked for, except any that an order of spins or orbitals brings, so the crystal may be unstable against one.", "The values with spin–orbit coupling rest on a further run, with no atom moved. All the others leave it out.", "The hull is built from a list of measured and predicted phases of these elements, in the same method. Most of those were relaxed by a learned potential and then loosely by DFT, which in a few left the potential's cell as it was.", "In our tests the cohesive energies of 22 transition metals missed by 0.4 eV per atom on average, and a compound carries its elements' errors in proportion.", "The states at the Fermi level are averaged over about 0.1 eV.", "A label such as Zn1 counts that element's sites, in the structure's order.", "The formation energy is relative to ω-Zr (lower in r²SCAN than its usual form), fcc Pt and hcp Zn.", "Our list of phases has no other structure of this formula, so none was compared."], "values": {"formation_energy_eV_per_atom": -0.5, "energy_above_hull_meV_per_atom": 82, "cohesive_energy_eV_per_atom": 3.66, "band_gap_eV": 0.0, "states_at_fermi_level_per_eV_per_atom": 0.46, "unenhanced_sommerfeld_coefficient_mJ_per_K2_per_mol_of_atoms": 1.08, "density_g_per_cm3": 10.18, "volume_Å3_per_atom": 15.74, "magnetic_order": "none", "formation_energy_with_spin_orbit_eV_per_atom": -0.493, "band_gap_with_spin_orbit_eV": 0.0, "states_at_fermi_level_with_spin_orbit_per_eV_per_atom": 0.46, "dimensions_of_bonding": 3, "is_polar": false, "nearest_neighbours_Å": {"Zn–Zn": 2.47, "Pt–Zn": 2.58, "Zr–Zn": 2.8}, "neighbours": {"Zr": "10 Zn at 2.80 to 3.37 Å, 3 Pt (1 at 2.97 and 2 at 3.01 Å) and 2 Zr at 3.72 Å [1 more Pt at 3.68 Å]", "Pt": "7 Zn at 2.58 to 2.75 Å, 2 Pt at 2.93 Å and 3 Zr (1 at 2.97 and 2 at 3.01 Å) [distorted cuboctahedron]", "Zn1": "4 Zn (1 at 2.47, 2 at 2.50 and 1 at 2.89 Å), 3 Pt (1 at 2.61 and 2 at 2.67 Å) and 3 Zr (2 at 2.80 and 1 at 2.87 Å)", "Zn2": "4 Zn (1 at 2.47, 1 at 2.59 and 2 at 2.77 Å), 3 Pt (1 at 2.58 and 2 at 2.66 Å) and 3 Zr (2 at 2.86 and 1 at 2.90 Å)", "Zn3": "6 Zn at 2.50 to 2.89 Å, 1 Pt at 2.75 Å and 4 Zr (1 at 3.03, 2 at 3.04 and 1 at 3.37 Å) [2 more Zn at 3.30 Å]"}, "lowest_mixture_of_other_formulas": [{"formula": "ZrPtZn", "space_group": "Cmcm", "share_of_atoms": 0.502, "formation_energy_eV_per_atom": -0.914, "structure_is_from": "Alexandria"}, {"formula": "Zr5Zn39", "space_group": "C2/m", "share_of_atoms": 0.286, "formation_energy_eV_per_atom": -0.203, "structure_is_from": "the Materials Project"}, {"formula": "Pt2Zn11", "space_group": "I-43m", "share_of_atoms": 0.211, "formation_energy_eV_per_atom": -0.306, "structure_is_by_analogy": true}], "energy_above_that_mixture_meV_per_atom": 82}, "structure": {"cell": {"a": 5.911, "b": 4.089, "c": 6.777, "beta": 106.15}, "sites": [["Zr", "2e", 0.1729, 0.25, 0.2198], ["Pt", "2e", 0.8148, 0.25, 0.4522], ["Zn", "2e", 0.1548, 0.25, 0.7929], ["Zn", "2e", 0.4843, 0.25, 0.6339], ["Zn", "2e", 0.6439, 0.25, 0.0305]], "relaxed_in": "r²SCAN", "before_relaxation": {"source": "a calculated one from the Alexandria database", "space_group": "P2_1/m", "cell": {"a": 5.943, "b": 4.144, "c": 6.837, "beta": 105.82}, "sites": [["Zr", "2e", 0.1766, 0.25, 0.2223], ["Pt", "2e", 0.8154, 0.25, 0.4495], ["Zn", "2e", 0.1488, 0.25, 0.7945], ["Zn", "2e", 0.4843, 0.25, 0.6349], ["Zn", "2e", 0.6468, 0.25, 0.0295]]}}, "notes_on_the_results": {"notes": ["No lower state came from starting with parallel or opposed spins."]}, "run_times": {"relaxation_and_ground_state": ["The learned potential PET-MAD, first guess at the structure, which DFT may not use (10 atoms): 12 s on 4 vCPUs (AMD EPYC).", "r²SCAN single point, 5 runs (10 atoms): from 15 s (60 k-points, spin-polarised) to 30 s (240 k-points, light settings) on 4 vCPUs (Intel Xeon), summing to 1.9 min.", "r²SCAN single point, 9 runs: from 7 s (10 atoms, 210 k-points, spin-polarised, light settings) to 1.8 min (20 atoms, 120 k-points, spin-polarised, light settings) on 16 vCPUs, summing to 3.8 min.", "r²SCAN relaxation, 2 runs (10 atoms): 21 s (588 k-points, 4 steps) and 41 s (240 k-points, 7 steps) on 16 vCPUs.", "r²SCAN single point with band energies (10 atoms, 280 k-points, bands at 401 k-points): 13 s on 16 vCPUs (AMD EPYC).", "r²SCAN single point with density of states (10 atoms, 120 k-points, 960-point k-mesh for the density of states): 10 s on 16 vCPUs (AMD EPYC).", "r²SCAN+SOC single point with density of states (10 atoms, 120 k-points, 960-point k-mesh for the density of states): 69 s on 16 vCPUs (Intel Xeon).", "Together these used 1.8 vCPU-hours."]}}